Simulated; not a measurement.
{"formula": "SrTaSbO6", "space_group": "P-31c", "property": "relaxed structure and formation energy", "method": {"name": "r²SCAN", "program": "dft", "known_error": "On oxides and halides in our tests, it missed measured formation enthalpies by 0.07 eV per atom and volumes by 1% on average. Its competing phases and elements may have used any of our builds. Put on one zero, their energies agreed within 0.13 meV per atom in nine of ten, but about one magnetic run in fifty ended in another state."}, "notes": ["A learned potential took the relaxation's first steps, and DFT finished it. No distortion of lower symmetry was looked for, except any that an order of spins or orbitals brings, so the crystal may be unstable against one.", "The values with spin–orbit coupling rest on a further run, with no atom moved. All the others leave it out.", "The hull is built from a list of measured and predicted phases of these elements, in the same method. Most of those were relaxed by a learned potential and then loosely by DFT, which in a few left the potential's cell as it was.", "In our tests the cohesive energies of 22 transition metals missed by 0.4 eV per atom on average, and a compound carries its elements' errors in proportion.", "Our list of phases has no other structure of this formula, so none was compared.", "In a wide-gap oxide of Ti, V, Nb, Ta, Mo or W, the gap in r²SCAN is typically 0 to 15% below the measured edge of absorption, by our tests."], "structure": {"cell": {"a": 5.327, "c": 10.643}, "sites": [["Sr", "2b", 0, 0, 0], ["Ta", "2c", "1/3", "2/3", 0.25], ["Sb", "2d", "2/3", "1/3", 0.25], ["O", "12i", -0.0009, 0.3812, 0.1468]], "relaxed_in": "r²SCAN", "before_relaxation": {"source": "a calculated one from the Alexandria database", "space_group": "P-31c", "cell": {"a": 5.383, "c": 10.781}, "sites": [["Sr", "2b", 0, 0, 0], ["Ta", "2c", "1/3", "2/3", 0.25], ["Sb", "2d", "2/3", "1/3", 0.25], ["O", "12i", 0.0003, 0.3813, 0.1469]]}}, "values": {"formation_energy_eV_per_atom": -2.634, "energy_above_hull_meV_per_atom": 54, "cohesive_energy_eV_per_atom": 5.89, "band_gap_eV": 3.77, "gap_is_direct": false, "least_direct_gap_eV": 3.88, "density_g_per_cm3": 6.18, "volume_Å3_per_atom": 14.53, "magnetic_order": "none", "formation_energy_with_spin_orbit_eV_per_atom": -2.629, "band_gap_with_spin_orbit_eV": 3.77, "least_direct_gap_with_spin_orbit_eV": 3.84, "dimensions_of_bonding": 3, "is_polar": false, "nearest_neighbours_Å": {"Sb–O": 1.99, "Ta–O": 2.0, "Sr–O": 2.56}, "neighbours": {"Sr": "6 O at 2.56 Å [SrO₆ octahedron, angles 87 to 93°]", "Ta": "6 O at 2.00 Å [TaO₆ octahedron, angles 79 to 97°]", "Sb": "6 O at 1.99 Å [SbO₆ octahedron, angles 79 to 97°]", "O": "1 Sb at 1.99 Å, 1 Ta at 2.00 Å (Sb–O–Ta 101°) and 1 Sr at 2.56 Å"}, "shortest_distances_of_other_pairs_Å": {"Ta–Sb": 3.08}, "lowest_mixture_of_other_formulas": [{"formula": "SrSb2O6", "space_group": "P-31m", "share_of_atoms": 0.5, "formation_energy_eV_per_atom": -2.081, "structure_is_from": "the Materials Project"}, {"formula": "SrTa2O6", "space_group": "Pnma", "share_of_atoms": 0.5, "formation_energy_eV_per_atom": -3.296, "structure_is_from": "the Materials Project"}], "energy_above_that_mixture_meV_per_atom": 54}, "notes_on_the_results": {"notes": ["Through its 6 O, Sr shares corners with 6 Ta and 6 Sb. Through its 6 O, Ta shares edges with 3 Sb, and corners with 6 Sr. Through its 6 O, Sb shares edges with 3 Ta, and corners with 6 Sr.", "The formation energy is relative to fcc Sr (ferromagnetic in r²SCAN, unlike the real metal; the moments lower that metal by about 8 meV per Sr atom), bcc Ta, rhombohedral Sb and O₂ molecules.", "No moments survive from a start with parallel spins.", "The band gap is indirect, from M to Γ. The least direct gap lies at Γ."]}, "run_times": {"relaxation_and_ground_state": ["The learned potential PET-MAD, first guess at the structure, which DFT may not use (18 atoms): 14 s on 4 vCPUs (Intel Xeon).", "r²SCAN single point, 3 runs (18 atoms): from 7 s (32 k-points) to 16 s (196 k-points) on 4 vCPUs (AMD EPYC), summing to 34 s.", "r²SCAN relaxation (18 atoms, 48 k-points, 5 steps): 13 s on 4 vCPUs (AMD EPYC).", "r²SCAN single point with band energies, 2 runs (18 atoms, 48 k-points): 11 s (bands at 9 k-points) and 16 s (bands at 36 k-points) on 4 vCPUs (AMD EPYC).", "r²SCAN+SOC single point with band energies (18 atoms, 32 k-points, bands at 9 k-points): 11 s on 16 vCPUs (AMD EPYC).", "Together these used 8.8 vCPU-minutes."]}}